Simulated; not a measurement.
{"formula": "Zr3PdC", "space_group": "Cmcm", "property": "electric field gradients and quadrupole couplings", "method": {"name": "r²SCAN", "program": "our DFT code", "known_error": "In our tests on 74 crystals, 83 quadrupole couplings of various elements lay typically 10% from the measured ones, and within 25% four times in five, though small ones can be far off."}, "notes": ["The gradients are for atoms at rest. Vzz is the tensor's principal value of largest size. A coupling is the size of eQVzz/h, for the isotope's tabulated quadrupole moment Q (Stone, IAEA, INDC(NDS)-0833, 2021). A site's number counts its element's sites in the structure's order.", "The gradient at Pd is what is left of large parts that cancel. In our repeats of gradients over 0.3 × 10²¹ V/m² that passed our other checks, our DFT code's and VASP's sizes differed by over a quarter at 3 of 36 sites of Pd and 12 of 55 of Pt."], "caution": "Some of these results are doubtful; see the notes after them.", "values": {"sites": {"Zr1": {"Vzz_1e21_V_per_m2": -11.5, "asymmetry": 0.55, "isotope": "91Zr", "quadrupole_coupling_size_MHz": 48.9, "highest_NQR_line_MHz": 13.9}, "Zr2": {"Vzz_1e21_V_per_m2": 7.76, "asymmetry": 0.35, "isotope": "91Zr", "quadrupole_coupling_size_MHz": 33.0, "highest_NQR_line_MHz": 9.68}, "Pd": {"Vzz_1e21_V_per_m2": 9.89, "asymmetry": 0.56, "Vzz_axis": "along a", "isotope": "105Pd", "quadrupole_coupling_size_MHz": 158, "highest_NQR_line_MHz": 44.9}, "C": {"Vzz_1e21_V_per_m2": 0.49, "asymmetry": 0.29}}}, "structure": {"cell": {"a": 3.344, "b": 11.757, "c": 9.015}, "sites": [["Zr", "4c", 0, 0.0583, 0.25], ["Zr", "8f", 0, 0.3738, 0.0599], ["Pd", "4c", 0, 0.7489, 0.25], ["C", "4a", 0, 0, 0]], "relaxed_in": "r²SCAN", "starting_structure": "a calculated one from the Open Quantum Materials Database"}, "ground_state": {"method": "r²SCAN", "program": "our DFT code", "energy_above_hull_meV_per_atom": 0, "magnetic_order": "none"}, "notes_on_the_results": {"notes": ["By Löwdin's projections, Pd's d orbitals hold 9.20 electrons, and dxy + dx²−y² − (dxz + dyz)/2 − dz² is −0.04, with z along the axis of Vzz. These counts move charge from anions to cations, so they compare only between sites with like neighbours, and to about 0.03 electron. A positive imbalance makes Vzz more positive, but uneven p orbitals, which aren't counted, often outweigh it.", "At Zr1, Zr2 and C, a coarser mesh of k-points may change the gradient by up to a quarter, or by 0.04 × 10²¹ V/m² where it is small."]}, "run_times": {"this_property": ["Our DFT code, r²SCAN single point with electric field gradients, 2 runs (10 atoms): 14 s (1,176 k-points) and 24 s (2,304 k-points) on 16 vCPUs (AMD EPYC).", "Our DFT code, r²SCAN single point (10 atoms, 576 k-points): 37 s on 4 vCPUs (AMD EPYC).", "Together these used 13 vCPU-minutes."]}}